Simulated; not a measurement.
{"material": "rutile TiO₂ with 4 F for O and 1 Ti vacancy in 16 formula units, in the lowest arrangement found, stress-free", "wanted": "its energy against competing phases", "series": ["rutile TiO₂ with n times 4 F for O and 1 Ti vacancy, in the lowest arrangement found, stress-free: the share changes"], "method": "Plane-wave PAW DFT in VASP 6.6.1 (a patched build, r10), at 0 K and without spin, in a neutral periodic cell, Ti₁₅O₂₈F₄. It has a cutoff of 600 eV, mostly the GW potentials, a correction for Pulay stress, and 8 k-points, moved a quarter of a step off Γ. The learned potential PET-MAD relaxed a sample of 640 distinct arrangements of the added and missing atoms. It then searched for distortions from 222 shaken starts, and PBEsol relaxed its lowest 8 minima and went on from the lowest. The arrangements had two searches, of which the second and longer favoured symmetric ones, and replaced the first only if PBEsol put it 3 meV per formula unit lower. Each functional relaxed the atoms and the lattice itself, and went on downhill wherever a vibration at Γ was unstable, alone or with a strain, whose stiffness was taken from the learned potential. So only distortions with this cell's period were tried. Each other phase has its own search and relaxations, in a cell and on a k-mesh of its own. The α-PbO₂-type cell had no test of its vibrations in DFT. HSE06's energies are for the r²SCAN+rVV10 structures, as PBEsol's on a fine k-mesh plus the hybrid's change from it on a coarse one.", "definitions": "A formula unit is that of the undoped host, TiO₂, with its share of any added or missing atoms. Energies have no zero-point or thermal part, and no surfaces. A cell's framework is the bonds of the cations on Ti's sites, up to 1.3 times each one's mean length. The cell counts as its phase while it keeps most of the ideal framework's bonds, gains few others, and keeps roughly its shape, so it may be tilted, distorted, or rebuilt around a dopant. Coordinations are Hoppe's effective ones.", "known_errors": ["Against measurements, where the first method is judged by marks that were set beforehand.", "The enthalpy from undoped rutile to anatase, brookite and α-PbO₂-type TiO₂, in r²SCAN+rVV10, PBEsol, the LDA and HSE06: 3 changes are off by 169%, 287%, 240% and 305% of their mean size (mark 50%); the sign is right in 0, 0, 0 and 0 of 3 (mark 100%). That misses.", "Every method here puts undoped anatase, brookite and α-PbO₂-type TiO₂ below rutile, though all three are measured to lie above it.", "In four cases, finer k-meshes moved these energies by up to 1.5 meV per formula unit (6% of that difference), and HSE06's by up to 4 meV (1% of that one).", "A doped cell is one arrangement, and not an average over them. So the arrangement, and the cell's shape, can decide the sign of a change, and of a trend with the share.", "The learned potential slightly favours polar forms. Of the first 135 cells that were searched again from another seed, two ended lower, by 1 and 4 meV per formula unit. "], "the anatase phase's energy over the rutile one's, in meV per formula unit": {"r²SCAN+rVV10": 14.5, "PBEsol": -41.5, "LDA": -13.6, "HSE06": -64.4, "methods_agree_on_the_sign": "no"}, "the α-PbO₂-type phase's energy over the rutile one's, in meV per formula unit": {"r²SCAN+rVV10": -21.8, "PBEsol": -15.9, "LDA": -24.6, "HSE06": -0.7, "methods_agree_on_the_sign": "too close to tell"}, "changes": {"from": "rutile TiO₂, stress-free", "the anatase phase's energy over the rutile one's, in meV per formula unit": {"r²SCAN+rVV10": 18.8, "PBEsol": 21.3, "LDA": 21.0, "HSE06": 26.9, "methods_agree_on_the_sign": "yes"}, "the α-PbO₂-type phase's energy over the rutile one's, in meV per formula unit": {"r²SCAN+rVV10": 4.8, "PBEsol": 6.5, "LDA": 3.9, "HSE06": 5.5, "methods_agree_on_the_sign": "yes"}}, "each_phase_in_r²SCAN+rVV10": {"rutile": {"space_group": "P1", "a_b_c_A": [4.599, 4.599, 2.946], "volume_per_formula_unit_A3": 31.15, "mean_bond_A_and_coordination": {"Ti": [1.942, 5.8]}, "framework's_bonds": {"ideal": 90, "lost": 0, "new": 0}, "largest_shift_from_an_ideal_site_A": 0.19, "HSE06_gap_eV": 3.57}, "anatase": {"space_group": "C2", "a_b_c_A": [3.791, 3.791, 9.436], "volume_per_formula_unit_A3": 33.9, "mean_bond_A_and_coordination": {"Ti": [1.937, 5.9]}, "framework's_bonds": {"ideal": 90, "lost": 0, "new": 0}, "largest_shift_from_an_ideal_site_A": 0.27, "HSE06_gap_eV": 3.72}, "α-PbO₂-type": {"space_group": "C2", "a_b_c_A": [4.536, 5.509, 4.89], "volume_per_formula_unit_A3": 30.55, "mean_bond_A_and_coordination": {"Ti": [1.934, 5.5]}, "framework's_bonds": {"ideal": 90, "lost": 0, "new": 0}, "largest_shift_from_an_ideal_site_A": 0.14, "HSE06_gap_eV": 4.27}}, "run_times": ["a search with the learned potential PET-MAD, 3 runs (47 atoms): 305 to 503 s each on 16 vCPUs (AMD EPYC).", "a search with the learned potential PET-MAD, 3 runs (47 atoms): 552 to 1,056 s each on 32 vCPUs (AMD EPYC).", "PBEsol relaxation in VASP, 24 runs (47 atoms): 114 to 1,318 s each on 32 vCPUs (AMD EPYC, Intel Xeon).", "PBEsol forces on displaced atoms in VASP, 29 runs (47 atoms): 1,154 to 2,808 s each on 32 vCPUs (AMD EPYC, Intel Xeon).", "r²SCAN+rVV10 relaxation in VASP, 5 runs (47 atoms): 402 to 2,092 s each on 32 vCPUs (AMD EPYC, Intel Xeon).", "PBEsol permittivity and Born charges by perturbation theory in VASP, 3 runs (47 atoms): 1,698 to 3,609 s each on 32 vCPUs (AMD EPYC, Intel Xeon).", "r²SCAN+rVV10 forces on displaced atoms in VASP, 13 runs (47 atoms): 949 to 3,095 s each on 32 vCPUs (AMD EPYC, Intel Xeon).", "r²SCAN+rVV10 relaxation under constant forces in VASP, 4 runs (47 atoms): 1,882 to 2,864 s each on 32 vCPUs (AMD EPYC, Intel Xeon).", "r²SCAN+rVV10 levels on a fine mesh in VASP (47 atoms): 1,352 s on 32 vCPUs (AMD EPYC).", "PBEsol relaxation under constant forces in VASP, 2 runs (47 atoms): 1,128 to 1,152 s each on 32 vCPUs (AMD EPYC).", "PBEsol levels on a fine mesh in VASP, 4 runs (47 atoms): 550 to 1,126 s each on 32 vCPUs (AMD EPYC, Intel Xeon).", "LDA relaxation in VASP, 4 runs (47 atoms): 157 to 1,237 s each on 32 vCPUs (AMD EPYC).", "LDA forces on displaced atoms in VASP, 8 runs (47 atoms): 225 to 2,074 s each on 32 vCPUs (AMD EPYC, Intel Xeon).", "LDA permittivity and Born charges by perturbation theory in VASP (47 atoms): 2,854 s on 32 vCPUs (AMD EPYC).", "LDA relaxation under constant forces in VASP, 2 runs (47 atoms): 759 to 925 s each on 32 vCPUs (AMD EPYC, Intel Xeon).", "LDA levels on a fine mesh in VASP (47 atoms): 550 s on 32 vCPUs (Intel Xeon).", "HSE06 single point in VASP, 3 runs (47 atoms): 1,126 to 1,736 s each on 32 vCPUs (AMD EPYC, Intel Xeon).", "dielectric-dependent hybrid single point in VASP (47 atoms): 1,869 s on 32 vCPUs (AMD EPYC)."]}